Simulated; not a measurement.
{"formula": "LiRuGa2", "space_group": "Fm-3m", "property": "orbital make-up of the electronic states", "method": {"name": "r²SCAN, with Löwdin's projections of the states", "program": "our DFT code", "known_error": "In our tests on 61 crystals, our DFT code and VASP agreed within 0.05 eV on a centre and 1 point on a share nine times in ten, but another choice of orbitals often changes a share by 10 to 60% of itself, and typically moves a centre by 0.1 eV, or by 0.3 for an early metal's d and 0.7 for a metal's p."}, "notes": ["Our DFT code projects the states on free atoms' orbitals, made orthogonal by Löwdin's method, and our own script averages over energy, so counts and shares are approximate.", "A shell's centre is the mean energy of the middle 80% of its filled states, over all its element's atoms, and its marks are the means around their 10% and 90% points. Its count includes its share of the bonds, so a formally empty shell has one too.", "Energies are from the Fermi level, and states are counted down to −12 eV, or −17 for Ga 4s and Ga 4p. A shell may have gaps between its marks, so its centre is a mean and needn't be a level. Weight in a distant band can pull a mark far out, and the centre too.", "Densities of states are of both spins, and are converged to about 5%, except beside narrow peaks and in dips. Those at the Fermi level are averaged over about 0.1 eV, so beside a steep edge they take in its tail.", "The rest of the states lies in shells that aren't named, such as most elements' outer s, or in no orbital, as between the atoms. Most metals' empty p shells aren't projected on, so their neighbours' counts and shares take in part of that weight.", "The remaining notes are on the crystal's structure and ground state.", "A real form can lie above another if it is made at high pressure or temperature. DFT can also misrank two forms, as r²SCAN puts rutile above anatase, and hcp Co above bcc."], "values": {"filled_shells": {"Ru 4d": {"electrons_per_atom": 7.6, "centre_eV": -2.23, "lower_mark_eV": -4.8, "upper_mark_eV": -0.8}, "Ga 4s": {"electrons_per_atom": 1.1, "centre_eV": -7.26, "lower_mark_eV": -9.5, "upper_mark_eV": -4.2}, "Ga 4p": {"electrons_per_atom": 2.1, "centre_eV": -3.8, "lower_mark_eV": -7.9, "upper_mark_eV": -1.0}}, "states_at_the_fermi_level_per_eV_per_atom": 0.39, "mean_states_per_eV_per_atom_in_ranges_from_the_fermi_level": {"−1.5 to 0 eV": 0.61, "−0.3 to 0 eV": 0.38, "0 to 0.3 eV": 0.44, "0 to 1.5 eV": 0.37}, "shares_at_the_fermi_level_percent": {"Ru 4d": 52, "Ga 4p": 37, "Ga 4s": 5, "the rest": 6}, "states_at_the_fermi_level_per_eV_per_atom_of_its_element": {"Ru 4d": 0.81, "Ga 4s": 0.038, "Ga 4p": 0.28}}, "structure": {"cell": {"a": 6.001}, "sites": [["Li", "4a", 0, 0, 0], ["Ru", "4b", 0.5, 0.5, 0.5], ["Ga", "8c", 0.25, 0.25, 0.25]], "relaxed_in": "r²SCAN", "starting_structure": "a measured one from the Crystallography Open Database"}, "ground_state": {"method": "r²SCAN", "program": "our DFT code", "energy_above_hull_meV_per_atom": 50, "magnetic_order": "none"}, "notes_on_the_results": {"notes": ["Within 1.5 eV of the Fermi level the density of states, per eV and atom and averaged over about 0.1 eV, is highest (1.66) at −1.40 eV. It stays above half of that from −1.73 to −1.23 eV, which reaches beyond those 1.5 eV. Within 1.5 eV of the Fermi level it is lowest (0.19) at the upper end of that range.", "The remaining notes are on the crystal's structure and ground state.", "The crystal lies 50 meV per atom above another structure of this formula, one from OQMD in space group P4/mmm."]}, "run_times": {"this_property": ["Our DFT code, r²SCAN single point with density of states (4 atoms, 10×10×10 k-mesh, 19×19×19 k-mesh for the density of states): 7 s on 4 vCPUs (AMD EPYC)."]}}